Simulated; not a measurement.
{"formula": "Cu7Al", "space_group": "Fm-3m", "property": "core-level shift in X-ray photoemission", "of": {"line": "Cu 2p", "reference": "copper, in space group 225"}, "method": {"name": "r²SCAN without spin–orbit coupling, with a core electron lifted to the Fermi level on one atom in a supercell of 64 atoms, and the valence electrons relaxed (ΔSCF). Our own script subtracts the reference crystal's result", "program": "VASP 6.6.1", "known_error": "In our tests on 43 lines of metals it missed the measured shifts by 0.3 eV on average, and Pd's and Pt's in intermetallics were about 0.6 too high."}, "notes": ["The sites of Cu are numbered as the structure lists them, and a value without a site is the mean over its atoms.", "A positive shift is a higher binding energy than the reference's. The initial-state part is from the level's depth in the ground state, and the screening part is positive where the hole is screened less well than in the reference. Satellites, vibrations and surfaces are left out.", "The level's depth is from the crystal's own cell, and the screening part from two runs of the supercell with the same settings, with the hole and without. There the hole's atom is a species of its own, and the others may have softer PAW files.", "The reference was calculated at its measured structure."], "structure": {"cell": {"a": 7.222}, "sites": [["Cu", "4a", 0, 0, 0], ["Cu", "24d", 0, 0.25, 0.25], ["Al", "4b", 0.5, 0.5, 0.5]], "relaxed_in": "r²SCAN", "starting_structure": "a calculated one from the Alexandria database"}, "values": {"binding_energy_from_the_fermi_level_eV": 933.06, "binding_energy_shift_eV": 0.36, "initial_state_part_eV": 0.31, "screening_part_eV": 0.05, "binding_energy_from_the_fermi_level_by_site_eV": {"Cu1": 932.78, "Cu2": 933.11}, "binding_energy_shift_by_site_eV": {"Cu1": 0.08, "Cu2": 0.41}, "initial_state_part_by_site_eV": {"Cu1": -0.07, "Cu2": 0.37}, "screening_part_by_site_eV": {"Cu1": 0.16, "Cu2": 0.04}, "counted_from": "the Fermi level", "reference_counted_from": "the Fermi level"}, "ground_state": {"method": "r²SCAN", "program": "our DFT code", "energy_above_hull_meV_per_atom": 9, "magnetic_order": "none"}, "run_times": {"this_property": ["VASP, r²SCAN ground state with its core levels, 2 runs: 18 s (1 atom, 26×26×26 k-mesh) and 49 s (8 atoms, 1,024 k-points) on 16 vCPUs (AMD EPYC).", "VASP, r²SCAN ΔSCF core-level binding energy from a ground state and a core-hole run, 3 runs: from 3.9 min (27 atoms, 4×4×4 k-mesh) to 9.5 min (64 atoms, 3×3×3 k-mesh) on 16 vCPUs (AMD EPYC), summing to 23 min.", "Together these used 6.4 vCPU-hours.", "Its runs, timed or not, include those on its reference."]}}